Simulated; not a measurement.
{"formula": "Ni2Pd5Pt2", "space_group": "C2/m", "property": "orbital make-up of the electronic states", "method": {"name": "r²SCAN, with Löwdin's projections of the states", "program": "our DFT code", "known_error": "In our tests on 61 crystals, our DFT code and VASP agreed within 0.05 eV on a centre and 1 point on a share nine times in ten, but another choice of orbitals often changes a share by 10 to 60% of itself, and typically moves a centre by 0.1 eV, or by 0.3 for an early metal's d and 0.7 for a metal's p."}, "notes": ["Our DFT code projects the states on free atoms' orbitals, made orthogonal by Löwdin's method, and our own script averages over energy, so counts and shares are approximate.", "A shell's centre is the mean energy of the middle 80% of its filled states, over all its element's atoms, and its marks are the means around their 10% and 90% points. Its count includes its share of the bonds, so a formally empty shell has one too.", "Energies are from the Fermi level, and states are counted down to −12 eV. A shell may have gaps between its marks, so its centre is a mean and needn't be a level. Weight in a distant band can pull a mark far out, and the centre too.", "Densities of states are of both spins, and are converged to about 5%, except beside narrow peaks and in dips. Those at the Fermi level are averaged over about 0.1 eV, so beside a steep edge they take in its tail.", "The rest of the states lies in shells that aren't named, such as most elements' outer s, or in no orbital, as between the atoms. Most metals' empty p shells aren't projected on, so their neighbours' counts and shares take in part of that weight.", "These states are calculated without spin–orbit coupling, which would split Pt 5d.", "The remaining notes are on the crystal's structure and ground state.", "r²SCAN can give a metal moments that are too large, or that the real one lacks, and can choose the wrong order."], "values": {"filled_shells": {"Ni 3d": {"electrons_per_atom": 8.6, "centre_eV": -2.18, "lower_mark_eV": -4.2, "upper_mark_eV": -0.6}, "Pd 4d": {"electrons_per_atom": 9.3, "centre_eV": -2.87, "lower_mark_eV": -5.1, "upper_mark_eV": -0.7}, "Pt 5d": {"electrons_per_atom": 9.0, "centre_eV": -3.14, "lower_mark_eV": -5.3, "upper_mark_eV": -0.6}}, "states_at_the_fermi_level_per_eV_per_atom": 1.05, "mean_states_per_eV_per_atom_in_ranges_from_the_fermi_level": {"−1.5 to 0 eV": 1.64, "−0.3 to 0 eV": 1.28, "0 to 0.3 eV": 0.84, "0 to 1.5 eV": 0.55}, "shares_at_the_fermi_level_percent": {"Pd 4d": 48, "Ni 3d": 23, "Pt 5d": 21, "the rest": 8}, "states_at_the_fermi_level_per_eV_per_atom_of_its_element": {"Ni 3d": 1.07, "Pd 4d": 0.9, "Pt 5d": 1.0}}, "structure": {"cell": {"a": 8.533, "b": 3.878, "c": 8.18, "beta": 108.34}, "sites": [["Ni", "4i", 0.3345, 0, 0.7779], ["Pd", "2a", 0, 0, 0], ["Pd", "4i", 0.3309, 0, 0.4439], ["Pd", "4i", 0.3355, 0, 0.1104], ["Pt", "4i", 0.0036, 0, 0.6713]], "relaxed_in": "r²SCAN", "starting_structure": "a calculated one from the Alexandria database"}, "ground_state": {"method": "r²SCAN", "program": "our DFT code", "energy_above_hull_meV_per_atom": 46, "magnetic_order": "ferromagnetic"}, "notes_on_the_results": {"notes": ["Within 1.5 eV of the Fermi level the density of states, per eV and atom and averaged over about 0.1 eV, is highest (2.00) at −1.45 eV. Within 1.5 eV of the Fermi level it is lowest (0.26) at +1.40 eV."]}, "run_times": {"this_property": ["Our DFT code, r²SCAN single point with density of states (9 atoms, 500 k-points, 3,249-point k-mesh for the density of states, spin-polarised): 2.1 min on 16 vCPUs (AMD EPYC)."]}}